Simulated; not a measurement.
{"formula": "Cd(HF2)2", "space_group": "Fddd", "property": "electric field gradients and quadrupole couplings", "method": {"name": "r²SCAN", "program": "dft", "known_error": "In our tests on 74 crystals, 83 quadrupole couplings of various elements lay typically 10% from the measured ones, and within 25% four times in five, though small ones can be far off."}, "notes": ["The gradients are for atoms at rest. Vzz is the tensor's principal value of largest size. A coupling is the size of eQVzz/h, for the isotope's tabulated quadrupole moment Q (Stone, IAEA, INDC(NDS)-0833, 2021).", "Our tests had no ²H.", "The remaining notes are on the crystal's structure and ground state.", "The gap of a halide in r²SCAN is typically 25 to 35% too narrow, by our tests."], "structure": {"origin_choice": 2, "cell": {"a": 5.516, "b": 9.991, "c": 10.383}, "sites": [["Cd", "8a", 0.125, 0.125, 0.125], ["H", "16g", 0.125, 0.125, 0.5049], ["F", "32h", 0.0361, 0.3041, 0.9924]], "relaxed_in": "r²SCAN", "starting_structure": "a calculated one, made by putting other elements into a structure from the Materials Project or the Crystallography Open Database and relaxing it with the learned potential PET-OMat"}, "values": {"sites": {"Cd": {"Vzz_1e21_V_per_m2": 1.9, "asymmetry": 0.56}, "H": {"Vzz_1e21_V_per_m2": 0.89, "asymmetry": 0.0, "Vzz_axis": "towards a neighbouring F", "isotope": "2H", "quadrupole_coupling_size_MHz": 0.062, "highest_NQR_line_MHz": 0.046}, "F": {"Vzz_1e21_V_per_m2": 10.6, "asymmetry": 0.77}}}, "ground_state": {"method": "r²SCAN", "program": "dft", "energy_above_hull_meV_per_atom": 0, "magnetic_order": "none"}, "notes_on_the_results": {"notes": ["Among the atoms of H, Vzz lies along 2 different directions."]}, "run_times": {"this_property": ["r²SCAN single point with electric field gradients (14 atoms, 256 k-points): 9 s on 4 vCPUs (AMD EPYC)."]}}